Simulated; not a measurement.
{"material": "monolayer h-BN on Ir(110)", "family": "monolayer boron nitride on conductors", "design": {"channel": "h-BN", "contact": "Ir", "face": "(110)"}, "system": "monolayer h-BN on Ir(110)", "channel": "h-BN", "contact": "Ir", "contact_structure": "fcc", "contact_face": "(110)", "method": "One unstrained sheet on a slab of the contact, relaxed in r²SCAN+rVV10 by our DFT code, with 0.1 eV of Gaussian smearing, from a structure that the learned potential PET-MAD had chosen and relaxed. The Fermi level and the electrostatic potential are from r²SCAN+rVV10 single points in our DFT code. The work of separation is from r²SCAN+rVV10 single points on the whole and its two parts, in our DFT code. The free sheet's HSE06 band edges, from our DFT code, with corrections for spin–orbit coupling and the k-mesh from r²SCAN+rVV10 in VASP 6.6.1 (our patched build), are placed by the electrostatic potential at the sheet's innermost atoms. The values are the cells' weighted mean. The sheet can shift the work function even of this contact's underside, so that is taken from a single point on each bare slab, with the contact's atoms left in place, in r²SCAN+rVV10 in our DFT code. The change in the vacuum level is counted from that bare underside too, so it includes any change that the sheet makes by moving the contact's top atoms.", "check_against_measurements": {"summary": "Against published spectra on nine clean conductors (graphite, and faces of Cu, Ni, Pt, Ir, Rh and Ru, such as those of Fernandez et al.), the hole barriers were all too low, by 0.49 eV on average. The change from one contact to another was 0.40 eV off (root mean square), against 0.93 for predicting no change, or 0.39 against 0.52 without Ni. Rh counts at the upper of its two bands, and Ru at an upper band that was read by eye from a figure of Brugger et al. (2008). With the value that they state, the change is 1.14 eV off, against 1.44. A tenth measured contact gave no result. The other properties, the metallic compounds and the layered conductors but graphite weren't compared. These figures are from single relaxations, with no second start close to the contact.", "properties": {"hole barrier": {"bar": "missed, with an error in a change of 1.14 eV if Ru counts at its source's own value, against a bar of 0.40 and 1.44 for predicting no change, though the least resolved change rests on the 0.40 eV that its upper band gives", "least_change_taken_as_resolved": "0.4 eV"}}}, "known_limit": "A grown sheet's large moiré, with its tightly and loosely bound regions, isn't represented. Free h-BN's calculated conduction edge lies at Γ and near the vacuum level, so it is probably a diffuse state outside the sheet, which a contact would move. It was shifted rigidly all the same. The barrier to the sheet's own band at K is about 0.5 eV higher.", "limits": "This is an ideal, clean and static contact to an undoped sheet, unlike a metal that is evaporated straight onto one. The free sheet's edges are moved rigidly, which leaves out the contact's screening of the gap and the mixing of their states. Barriers read from transistors can be far lower. Only pure Fe, Co and Ni have spin, and no charge density wave is looked for, though a contact's free top layer can relax into one. A thin slab's work function and the change in its vacuum level swing with its thickness, and the sheet can settle differently on each slab. Here the two slabs' changes are 0.02 eV apart (0.3% of the work function).", "caution": "Some of these results are doubtful; see the notes after them.", "definitions": "The electron barrier is the sheet's conduction edge less the Fermi level, and the hole barrier the Fermi level less its valence edge. The spacing is between the two facing planes of atoms. The work of separation parts the two without letting either relax.", "free_sheet": {"structure": "honeycomb", "lattice_A": [2.499, 2.499], "ionisation_energy_eV": 6.576, "electron_affinity_eV": 0.955}, "values": {"electron_barrier_eV": 2.333, "hole_barrier_eV": 3.288, "work_function_of_slab_underside_eV": 5.037, "vacuum_level_change_on_adding_sheet_eV": -1.286, "rigid_work_of_separation_J_per_m2": 1.011, "spacing_between_outer_planes_A": 2.514}, "cells": [{"contact_thickness": "6 planes", "contact_strains": [-0.0018, -0.022], "area_A2": 81.15, "weight": 0.5, "values": {"electron_barrier_eV": 2.282, "hole_barrier_eV": 3.339, "work_function_of_slab_underside_eV": 4.998, "vacuum_level_change_on_adding_sheet_eV": -1.293, "rigid_work_of_separation_J_per_m2": 1.087, "spacing_between_outer_planes_A": 2.497}, "largest_force_eV_per_A": 0.019, "structure_from_learned_potential": {"cell_A": [[-7.498, 0.0, 0.0], [3.749, -10.823, 0.0], [0.0, 0.0, 23.537]], "symbols": ["B", "N", "B", "N", "B", "N", "B", "N", "B", "N", "B", "N", "B", "N", "B", "N", "B", "N", "B", "N", "B", "N", "B", "N", "B", "N", "B", "N", "B", "N", "Ir", "Ir", "Ir", "Ir", "Ir", "Ir", "Ir", "Ir", "Ir", "Ir", "Ir", "Ir", "Ir", "Ir", "Ir", "Ir", "Ir", "Ir", "Ir", "Ir", "Ir", "Ir", "Ir", "Ir", "Ir", "Ir", "Ir", "Ir", "Ir", "Ir", "Ir", "Ir", "Ir", "Ir", "Ir", "Ir", "Ir", "Ir", "Ir", "Ir", "Ir", "Ir", "Ir", "Ir", "Ir", "Ir", "Ir", "Ir"], "positions_A": [[-6.878, -19.461, 16.474], [-6.872, -18.01, 16.454], [-8.13, -17.315, 16.288], [-8.129, -15.885, 15.949], [-9.374, -15.122, 15.921], [-9.374, -13.688, 15.972], [-10.608, -12.947, 15.75], [-10.624, -11.461, 15.9], [-4.375, -19.46, 16.472], [-4.379, -18.009, 16.453], [-5.626, -17.288, 16.341], [-5.626, -15.859, 16.112], [-6.861, -15.163, 15.828], [-6.869, -13.679, 15.795], [-8.141, -12.946, 15.746], [-8.124, -11.46, 15.894], [-9.375, -10.744, 16.079], [-9.375, -9.359, 16.44], [-1.877, -19.462, 16.536], [-1.877, -18.013, 16.479], [-3.122, -17.315, 16.288], [-3.121, -15.885, 15.949], [-4.39, -15.163, 15.827], [-4.382, -13.679, 15.794], [-5.625, -12.93, 15.886], [-5.626, -11.524, 16.159], [-6.863, -10.77, 16.148], [-6.87, -9.359, 16.492], [-4.387, -10.771, 16.149], [-4.382, -9.36, 16.495], [-3.782, -0.021, 13.673], [0.031, -0.02, 13.676], [-3.706, -2.709, 13.635], [-0.043, -2.707, 13.634], [-3.785, -5.388, 13.673], [0.035, -5.389, 13.674], [-3.73, -8.109, 13.62], [-0.02, -8.108, 13.621], [-1.875, -9.48, 12.354], [1.874, -9.488, 12.431], [-5.625, -1.369, 12.344], [-1.875, -1.348, 12.326], [-5.624, -4.052, 12.336], [-1.876, -4.082, 12.318], [1.874, -6.78, 12.354], [-1.875, -6.744, 12.398], [-3.749, -8.117, 11.026], [0.0, -8.117, 11.026], [0.0, 0.0, 11.026], [-3.749, 0.0, 11.026], [0.0, -2.706, 11.026], [-3.749, -2.706, 11.026], [0.0, -5.411, 11.026], [-3.749, -5.411, 11.026], [1.875, -6.764, 9.603], [-1.875, -6.764, 9.603], [1.875, -9.47, 9.603], [-1.875, -9.47, 9.603], [-1.875, -1.353, 9.603], [-5.624, -1.353, 9.603], [-1.875, -4.059, 9.603], [-5.624, -4.059, 9.603], [0.0, -5.411, 8.226], [-3.749, -5.411, 8.226], [0.0, -8.117, 8.226], [-3.749, -8.117, 8.226], [-3.749, 0.0, 8.226], [-7.498, 0.0, 8.226], [-3.749, -2.706, 8.226], [0.0, -2.706, 8.226], [-1.875, -4.059, 7.0], [-5.624, -4.059, 7.0], [-1.875, -6.764, 7.0], [1.875, -6.764, 7.0], [-1.875, -9.47, 7.0], [1.875, -9.47, 7.0], [-5.624, -1.353, 7.0], [-1.875, -1.353, 7.0]]}, "structure_after_dft": {"cell_A": [[-7.498, 0.0, 0.0], [3.749, -10.823, 0.0], [0.0, 0.0, 23.537]], "symbols": ["B", "N", "B", "N", "B", "N", "B", "N", "B", "N", "B", "N", "B", "N", "B", "N", "B", "N", "B", "N", "B", "N", "B", "N", "B", "N", "B", "N", "B", "N", "Ir", "Ir", "Ir", "Ir", "Ir", "Ir", "Ir", "Ir", "Ir", "Ir", "Ir", "Ir", "Ir", "Ir", "Ir", "Ir", "Ir", "Ir", "Ir", "Ir", "Ir", "Ir", "Ir", "Ir", "Ir", "Ir", "Ir", "Ir", "Ir", "Ir", "Ir", "Ir", "Ir", "Ir", "Ir", "Ir", "Ir", "Ir", "Ir", "Ir", "Ir", "Ir", "Ir", "Ir", "Ir", "Ir", "Ir", "Ir"], "positions_A": [[-6.87, -19.437, 16.485], [-6.868, -17.987, 16.47], [-8.122, -17.298, 16.252], [-8.12, -15.869, 15.924], [-9.37, -15.103, 15.91], [-9.37, -13.67, 15.971], [-10.598, -12.926, 15.701], [-10.625, -11.434, 15.87], [-4.372, -19.437, 16.484], [-4.374, -17.988, 16.469], [-5.621, -17.263, 16.367], [-5.621, -15.831, 16.156], [-6.851, -15.143, 15.839], [-6.867, -13.663, 15.77], [-8.143, -12.926, 15.7], [-8.115, -11.434, 15.872], [-9.37, -10.715, 16.053], [-9.37, -9.338, 16.46], [-1.872, -19.433, 16.511], [-1.872, -17.984, 16.454], [-3.12, -17.298, 16.252], [-3.123, -15.869, 15.924], [-4.391, -15.143, 15.837], [-4.375, -13.662, 15.771], [-5.621, -12.912, 15.872], [-5.621, -11.51, 16.174], [-6.855, -10.747, 16.142], [-6.867, -9.333, 16.487], [-4.387, -10.746, 16.14], [-4.375, -9.332, 16.487], [-3.788, -0.007, 13.646], [0.038, -0.006, 13.646], [-3.705, -2.693, 13.62], [-0.044, -2.692, 13.619], [-3.789, -5.393, 13.65], [0.041, -5.392, 13.651], [-3.743, -8.112, 13.602], [-0.007, -8.111, 13.602], [-1.875, -9.468, 12.348], [1.874, -9.478, 12.402], [-5.624, -1.367, 12.331], [-1.875, -1.342, 12.32], [-5.623, -4.05, 12.334], [-1.875, -4.08, 12.31], [1.875, -6.773, 12.337], [-1.874, -6.751, 12.394], [-3.749, -8.117, 11.02], [0.0, -8.117, 11.02], [0.0, 0.0, 11.02], [-3.749, 0.0, 11.02], [0.0, -2.706, 11.02], [-3.749, -2.706, 11.02], [0.0, -5.411, 11.02], [-3.749, -5.411, 11.02], [1.875, -6.764, 9.615], [-1.875, -6.764, 9.615], [1.875, -9.47, 9.615], [-1.875, -9.47, 9.615], [-1.875, -1.353, 9.615], [-5.624, -1.353, 9.615], [-1.875, -4.059, 9.615], [-5.624, -4.059, 9.615], [0.0, -5.411, 8.232], [-3.749, -5.411, 8.232], [0.0, -8.117, 8.232], [-3.749, -8.117, 8.232], [-3.749, 0.0, 8.232], [-7.498, 0.0, 8.232], [-3.749, -2.706, 8.232], [0.0, -2.706, 8.232], [-1.875, -4.059, 7.011], [-5.624, -4.059, 7.011], [-1.875, -6.764, 7.011], [1.875, -6.764, 7.011], [-1.875, -9.47, 7.011], [1.875, -9.47, 7.011], [-5.624, -1.353, 7.011], [-1.875, -1.353, 7.011]]}}, {"contact_thickness": "7 planes", "contact_strains": [-0.0018, -0.022], "area_A2": 81.15, "weight": 0.5, "values": {"electron_barrier_eV": 2.384, "hole_barrier_eV": 3.237, "work_function_of_slab_underside_eV": 5.077, "vacuum_level_change_on_adding_sheet_eV": -1.278, "rigid_work_of_separation_J_per_m2": 0.936, "spacing_between_outer_planes_A": 2.531}, "largest_force_eV_per_A": 0.016, "structure_from_learned_potential": {"cell_A": [[-7.498, 0.0, 0.0], [3.749, -10.823, 0.0], [0.0, 0.0, 24.96]], "symbols": ["B", "N", "B", "N", "B", "N", "B", "N", "B", "N", "B", "N", "B", "N", "B", "N", "B", "N", "B", "N", "B", "N", "B", "N", "B", "N", "B", "N", "B", "N", "Ir", "Ir", "Ir", "Ir", "Ir", "Ir", "Ir", "Ir", "Ir", "Ir", "Ir", "Ir", "Ir", "Ir", "Ir", "Ir", "Ir", "Ir", "Ir", "Ir", "Ir", "Ir", "Ir", "Ir", "Ir", "Ir", "Ir", "Ir", "Ir", "Ir", "Ir", "Ir", "Ir", "Ir", "Ir", "Ir", "Ir", "Ir", "Ir", "Ir", "Ir", "Ir", "Ir", "Ir", "Ir", "Ir", "Ir", "Ir", "Ir", "Ir", "Ir", "Ir", "Ir", "Ir", "Ir", "Ir"], "positions_A": [[-6.858, -12.946, 17.155], [-6.873, -11.462, 17.312], [-8.135, -10.768, 17.554], [-8.13, -9.358, 17.908], [-9.375, -8.639, 17.96], [-9.375, -7.187, 17.92], [-10.621, -6.488, 17.738], [-10.618, -5.061, 17.385], [-4.391, -12.945, 17.152], [-4.376, -11.46, 17.307], [-5.625, -10.744, 17.495], [-5.625, -9.357, 17.858], [-6.877, -8.634, 17.903], [-6.872, -7.181, 17.911], [-8.129, -6.488, 17.742], [-8.129, -5.06, 17.39], [-9.374, -4.3, 17.352], [-9.374, -2.864, 17.377], [-1.876, -12.93, 17.286], [-1.876, -11.523, 17.557], [-3.115, -10.768, 17.556], [-3.121, -9.359, 17.911], [-4.374, -8.634, 17.906], [-4.378, -7.181, 17.909], [-5.625, -6.462, 17.794], [-5.625, -5.034, 17.542], [-6.862, -4.34, 17.263], [-6.868, -2.858, 17.196], [-4.388, -4.341, 17.254], [-4.381, -2.857, 17.192], [-3.732, -0.013, 15.068], [-0.019, -0.014, 15.064], [-3.778, -2.707, 15.026], [0.029, -2.709, 15.027], [-3.728, -5.395, 15.065], [-0.022, -5.395, 15.062], [-3.766, -8.112, 15.007], [0.016, -8.113, 15.006], [-1.876, -9.488, 13.85], [1.875, -9.481, 13.765], [-5.624, -1.35, 13.731], [-1.876, -1.366, 13.754], [-5.624, -4.083, 13.723], [-1.875, -4.058, 13.746], [1.874, -6.747, 13.819], [-1.875, -6.78, 13.767], [-3.749, -8.117, 12.374], [0.0, -8.117, 12.374], [0.0, 0.0, 12.374], [-3.749, 0.0, 12.374], [0.0, -2.706, 12.374], [-3.749, -2.706, 12.374], [0.0, -5.411, 12.374], [-3.749, -5.411, 12.374], [1.875, -6.764, 11.005], [-1.875, -6.764, 11.005], [1.875, -9.47, 11.005], [-1.875, -9.47, 11.005], [-1.875, -1.353, 11.005], [-5.624, -1.353, 11.005], [-1.875, -4.059, 11.005], [-5.624, -4.059, 11.005], [0.0, -5.411, 9.643], [-3.749, -5.411, 9.643], [0.0, -8.117, 9.643], [-3.749, -8.117, 9.643], [-3.749, 0.0, 9.643], [-7.498, 0.0, 9.643], [-3.749, -2.706, 9.643], [0.0, -2.706, 9.643], [-1.875, -4.059, 8.237], [-5.624, -4.059, 8.237], [-1.875, -6.764, 8.237], [1.875, -6.764, 8.237], [-1.875, -9.47, 8.237], [1.875, -9.47, 8.237], [-5.624, -1.353, 8.237], [-1.875, -1.353, 8.237], [-3.749, -2.706, 7.0], [0.0, -2.706, 7.0], [-3.749, -5.411, 7.0], [0.0, -5.411, 7.0], [-3.749, -8.117, 7.0], [0.0, -8.117, 7.0], [-7.498, 0.0, 7.0], [-3.749, 0.0, 7.0]]}, "structure_after_dft": {"cell_A": [[-7.498, 0.0, 0.0], [3.749, -10.823, 0.0], [0.0, 0.0, 24.96]], "symbols": ["B", "N", "B", "N", "B", "N", "B", "N", "B", "N", "B", "N", "B", "N", "B", "N", "B", "N", "B", "N", "B", "N", "B", "N", "B", "N", "B", "N", "B", "N", "Ir", "Ir", "Ir", "Ir", "Ir", "Ir", "Ir", "Ir", "Ir", "Ir", "Ir", "Ir", "Ir", "Ir", "Ir", "Ir", "Ir", "Ir", "Ir", "Ir", "Ir", "Ir", "Ir", "Ir", "Ir", "Ir", "Ir", "Ir", "Ir", "Ir", "Ir", "Ir", "Ir", "Ir", "Ir", "Ir", "Ir", "Ir", "Ir", "Ir", "Ir", "Ir", "Ir", "Ir", "Ir", "Ir", "Ir", "Ir", "Ir", "Ir", "Ir", "Ir", "Ir", "Ir", "Ir", "Ir"], "positions_A": [[-6.85, -12.922, 17.116], [-6.874, -11.434, 17.297], [-8.134, -10.744, 17.566], [-8.124, -9.331, 17.909], [-9.37, -8.608, 17.934], [-9.37, -7.158, 17.881], [-10.619, -6.467, 17.693], [-10.62, -5.039, 17.368], [-4.392, -12.922, 17.116], [-4.368, -11.434, 17.298], [-5.621, -10.715, 17.478], [-5.621, -9.331, 17.868], [-6.871, -8.608, 17.903], [-6.868, -7.157, 17.908], [-8.122, -6.468, 17.693], [-8.122, -5.039, 17.367], [-9.371, -4.278, 17.343], [-9.371, -2.842, 17.374], [-1.872, -12.909, 17.284], [-1.872, -11.505, 17.582], [-3.109, -10.745, 17.567], [-3.119, -9.331, 17.909], [-4.372, -8.608, 17.903], [-4.374, -7.157, 17.908], [-5.621, -6.436, 17.8], [-5.621, -5.004, 17.571], [-6.854, -4.316, 17.264], [-6.866, -2.837, 17.18], [-4.389, -4.316, 17.265], [-4.377, -2.837, 17.18], [-3.731, -0.008, 15.035], [-0.02, -0.007, 15.034], [-3.78, -2.696, 15.013], [0.032, -2.695, 15.013], [-3.724, -5.396, 15.04], [-0.024, -5.396, 15.04], [-3.753, -8.114, 14.994], [0.005, -8.114, 14.993], [-1.874, -9.476, 13.809], [1.875, -9.47, 13.743], [-5.623, -1.343, 13.722], [-1.874, -1.366, 13.741], [-5.624, -4.083, 13.707], [-1.874, -4.052, 13.746], [1.874, -6.753, 13.809], [-1.875, -6.774, 13.733], [-3.749, -8.117, 12.376], [0.0, -8.117, 12.376], [0.0, 0.0, 12.376], [-3.749, 0.0, 12.376], [0.0, -2.706, 12.376], [-3.749, -2.706, 12.376], [0.0, -5.411, 12.376], [-3.749, -5.411, 12.376], [1.875, -6.764, 11.002], [-1.875, -6.764, 11.002], [1.875, -9.47, 11.002], [-1.875, -9.47, 11.002], [-1.875, -1.353, 11.002], [-5.624, -1.353, 11.002], [-1.875, -4.059, 11.002], [-5.624, -4.059, 11.002], [0.0, -5.411, 9.654], [-3.749, -5.411, 9.654], [0.0, -8.117, 9.654], [-3.749, -8.117, 9.654], [-3.749, 0.0, 9.654], [-7.498, 0.0, 9.654], [-3.749, -2.706, 9.654], [0.0, -2.706, 9.654], [-1.875, -4.059, 8.249], [-5.624, -4.059, 8.249], [-1.875, -6.764, 8.249], [1.875, -6.764, 8.249], [-1.875, -9.47, 8.249], [1.875, -9.47, 8.249], [-5.624, -1.353, 8.249], [-1.875, -1.353, 8.249], [-3.749, -2.706, 7.012], [0.0, -2.706, 7.012], [-3.749, -5.411, 7.012], [0.0, -5.411, 7.012], [-3.749, -8.117, 7.012], [0.0, -8.117, 7.012], [-7.498, 0.0, 7.012], [-3.749, 0.0, 7.012]]}}], "notes_on_the_results": {"notes": ["in the first cell, the atoms of the sheet's lowest plane lie from 2.07 to 2.88 Å over the contact's top plane, and the barriers are means over places that differ by up to 0.62 eV", "in the second cell, the atoms of the sheet's lowest plane lie from 2.10 to 2.91 Å over the contact's top plane, and the barriers are means over places that differ by up to 0.63 eV", "the sheet is chemically bound, by over 1 J/m², so mixed states may lie in its gap, and the barriers only say where the free sheet's edges would lie"]}, "run_times": ["starting structure from the learned potential PET-MAD, 2 runs (78 to 86 atoms): 148 to 159 s each on 16 vCPUs (AMD EPYC).", "r²SCAN+rVV10 relaxation in our DFT code, 2 runs (78 to 86 atoms): 274 to 717 s each on 16 vCPUs (AMD EPYC, Intel Xeon).", "r²SCAN+rVV10 single point in our DFT code, 2 runs (78 to 86 atoms): 124 to 149 s each on 60 vCPUs (Intel Xeon).", "r²SCAN+rVV10 single points on the whole and its two parts in our DFT code, 2 runs (78 to 86 atoms): 201 to 210 s each on 16 vCPUs (Intel Xeon).", "single point in r²SCAN+rVV10, in our DFT code (48 atoms): 498 s on 8 vCPUs (Intel Xeon).", "single point in r²SCAN+rVV10, in our DFT code (56 atoms): 367 s on 16 vCPUs (Intel Xeon)."]}